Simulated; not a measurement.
{"formula": "Ba2EuNbO6", "space_group": "Fm-3m", "property": "effective masses", "method": {"name": "r²SCAN without spin–orbit coupling or phonons, as the bare bands' conductivity masses, averaged over each edge's carriers at 300 K", "program": "The DFT code and BoltzTraP2 26.3.1"}, "notes": ["The distance to the next band is the least at one k-point, among the states within 0.1 eV of the edge.", "The masses are averaged over magnetic domains.", "A density-of-states mass is that of one band with both spins which would hold as many carriers.", "Spin–orbit coupling on its heavy atoms can change the masses markedly.", "The moments are held in their order, which a real crystal may have lost at 300 K. Another order, even of nearly the same energy, can halve or double a heavy mass.", "The remaining notes are on the crystal's structure and ground state.", "A real form can lie above another if it is made at high pressure or temperature. DFT can also misrank two forms, as r²SCAN puts rutile above anatase, and hcp Co above bcc.", "r²SCAN puts Eu's filled 4f levels too high, which narrows the gap of a compound of divalent Eu or closes it, and its volume can be 5% too small. It also binds trivalent Eu too weakly, by about 0.6 eV for each Eu atom beyond its usual error, in our test against measurement.", "Beside the open 4f shell of trivalent Ce, Eu or Yb, the gap in r²SCAN usually opens at the 4f levels, and was 4 to 8 times too narrow in our tests on five oxides.", "r²SCAN can choose the wrong magnetic order, or give one to a crystal that really has none."], "caution": "Some of these results are doubtful; see the notes after them.", "values": {"electron_mass_mₑ": 6.5, "electron_density_of_states_mass_mₑ": 5.4, "effective_density_of_conduction_states_at_300_K_per_cm3": 3.2e+20, "conduction_bottom_at": "L", "distance_to_the_next_conduction_band_of_its_spin_eV": 2.43, "distance_to_the_conduction_bottom_of_the_other_spin_eV": 2.32, "hole_mass_mₑ": 2.2, "hole_density_of_states_mass_mₑ": 2.9, "effective_density_of_valence_states_at_300_K_per_cm3": 1.2e+20, "valence_top_at": "Γ", "distance_to_the_next_valence_band_of_its_spin_eV": 0.0, "distance_to_the_valence_top_of_the_other_spin_eV": 0.79}, "structure": {"cell": {"a": 8.538}, "sites": [["Ba", "8c", 0.25, 0.25, 0.25], ["Eu", "4a", 0, 0, 0], ["Nb", "4b", 0.5, 0.5, 0.5], ["O", "24e", 0.2665, 0, 0]], "relaxed_in": "r²SCAN", "starting_structure": "a calculated one from the Materials Project"}, "ground_state": {"method": "r²SCAN", "program": "dft", "energy_above_hull_meV_per_atom": 7, "magnetic_order": "ferromagnetic", "kind_of_order_is_decided_in_this_method": false}, "notes_on_the_results": {"notes": ["Two bands of one spin meet at the valence top, to within 5 meV.", "The gap of these bands, 0.57 eV, is well under HSE06's, 3.75, so their edges may be other states than the real ones, or have other shapes.", "The remaining notes are on the crystal's structure and ground state.", "The crystal lies 7 meV per atom above another structure of this formula, one from the Materials Project in space group I4/m.", "Its Eu has a moment of about 6 μB, which marks it as trivalent, or nearly so. The real trivalent ion has no moment in its ground state, since its orbital moment, which is left out here, cancels its spin. r²SCAN also puts its one empty majority-spin 4f level at or just above the Fermi level, which closes any real gap or makes it far too narrow.", "The magnetic order is undecided, since the lowest states are too close to rank with confidence.", "The gap depends on the order: in r²SCAN and on the same k-points, another state, with opposed spins and no net moment, has a gap that is 0.06 eV wider.", "A distortion to a lower symmetry strains the crystal by up to 0.5% and shifts atoms by up to 0.01 Å, which is averaged out in the structure that is given."], "on_the_method": {"known_error": "We have no test on magnets or on bands as narrow as its electrons', whose masses depend strongly on the functional, and whose real carriers often hop as small polarons."}}, "run_times": {"this_property": ["r²SCAN single point with band energies, 5 runs (10 atoms, 6×6×6 k-mesh, spin-polarised): from 11 s (bands at 44 k-points) to 21 s (bands at 320 k-points) on 16 vCPUs (AMD EPYC), summing to 87 s.", "BoltzTraP2, band interpolation and Boltzmann transport (10 atoms, 3 bands, 501 irreducible k-points): 7 s on 4 vCPUs (AMD EPYC).", "Together these used 24 vCPU-minutes."]}}